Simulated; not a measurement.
{"formula": "MgHg3S4", "space_group": "P-43m", "property": "point defect", "of": {"defect": "S on Hg's site"}, "method": {"name": "r²SCAN+rVV10 supercell at one k-point, searched from several starting structures in PBEsol, corrected for its size, and set against HSE06's band edges", "program": "VASP 6.6.1, with our DFT code for the band edges and the permittivity, and pydefect 0.10.1 for the correction"}, "notes": ["Charges from +4 to −2 were calculated, in a supercell of 48 atoms whose images lie 10.1 Å apart. There, at one mean-value k-point, away from Γ, VASP relaxed 28 defect structures with PBEsol, and then, with r²SCAN+rVV10, the best at each charge that the defect held. A relaxation stops, often at its first step in the second functional, once it is predicted to gain under 4 meV more in the first or 8 meV in the second, and that gain is counted. One that runs out of steps may have up to 50 meV left. The size correction (after Kumagai and Oba) uses a static permittivity of 16.6.", "The remaining notes are on the crystal's structure and ground state.", "Without spin–orbit coupling, a narrow gap in r²SCAN+rVV10 of a compound of Sb, Te, Hg or Tl can be too wide as well as too narrow."], "caution": "Some of these results are doubtful; see the notes after them.", "values": {"host_band_gap_eV": 1.37, "stable_charges": [3, 2, 1, 0, -1, -2], "transition_levels": [{"charges": "+3/+2", "above_valence_band_eV": 0.09, "below_conduction_band_eV": 1.28}, {"charges": "+2/+1", "above_valence_band_eV": 0.39, "below_conduction_band_eV": 0.98}, {"charges": "+1/0", "above_valence_band_eV": 0.7, "below_conduction_band_eV": 0.67}, {"charges": "0/-1", "above_valence_band_eV": 1.25, "below_conduction_band_eV": 0.12}, {"charges": "-1/-2", "above_valence_band_eV": 1.31, "below_conduction_band_eV": 0.06}], "formation_energy_with_fermi_level_at_valence_band_top_eV": {"+4": 0.73, "+3": 0.6, "+2": 0.69, "+1": 1.08, "0": 1.78, "-1": 3.03, "-2": 4.34}, "formation_energy_with_fermi_level_in_mid_gap_eV": 1.76, "growth_for_these_energies": {"favours_the_defect": "most", "chemical_potentials_from_elements_at_0_K_eV": {"S": -0.01, "Hg": -0.47}, "in_equilibrium_with": ["the phases into which the crystal would decompose, in its place", "solid HgS from the Materials Project", "solid MgS from the Materials Project", "solid MgS₂ (structure by analogy)"]}, "opposite_growth": {"chemical_potentials_from_elements_at_0_K_eV": {"S": -0.48, "Hg": 0.0}, "in_equilibrium_with": ["the phases into which the crystal would decompose, in its place", "elemental Hg", "solid HgS from the Materials Project"], "adds_to_formation_energy_eV": 0.94}, "unpaired_electrons": {"+3": 1, "+2": 0, "+1": 1, "0": 0, "-1": 1, "-2": 0}, "capture_of_a_carrier": {"charge_before": 0, "captures": "hole", "zero_phonon_line_eV": 0.7, "relaxation_energy_eV": 0.49, "mean_phonon_energy_meV": 18, "huang_rhys_factor": 26.6, "classical_barrier_to_nonradiative_capture_eV": 0.02, "emission_peak_if_radiative_eV": null, "emission_width_at_300_K_eV": null}}, "structure": {"cell": {"a": 5.83}, "sites": [["Mg", "1a", 0, 0, 0], ["Hg", "3c", 0, 0.5, 0.5], ["S", "4e", 0.2422, 0.2422, 0.2422]], "relaxed_in": "r²SCAN+rVV10", "starting_structure": "a calculated one from the Alexandria database"}, "ground_state": {"method": "r²SCAN+rVV10", "program": "our DFT code", "energy_above_hull_meV_per_atom": 54, "magnetic_order": "none"}, "notes_on_the_results": {"notes": ["Aligned by the mean electrostatic potential, HSE06's valence-band top lies 0.35 eV below r²SCAN+rVV10's, and its conduction-band bottom 0.26 eV above r²SCAN+rVV10's, whose gap is 0.76 eV with the supercell's settings. These values leave out spin–orbit coupling, which narrows the ground state's gap by 0.03 eV. Unless it is said below, a deep level stays put while those edges move, so its depth changes by that edge's shift.", "At a charge of +3, with one unpaired electron and 45% of the atoms' spin on one S, it has 3 S at 2.04 to 2.08 Å, where Hg had 4 S at 2.55 Å (of which 1 S is now 2.88 Å away). At a charge of +2, it has 3 S at 2.04 to 2.57 Å, where Hg had 4 S at 2.55 Å (of which 1 S is now 2.83 Å away). At a charge of +1, with one unpaired electron and 40% of the atoms' spin on one S, it has 2 S at 2.03 to 2.09 Å, where Hg had 4 S at 2.55 Å (of which 2 S are now 2.97 Å away), and lies 0.7 Å off the site. At a charge of 0, it has 2 S at 2.07 to 2.19 Å, where Hg had 4 S at 2.55 Å (of which 2 S are now 2.94 to 3.31 Å away), and lies 1.0 Å off the site. At a charge of −1, with one unpaired electron and 50% of the atoms' spin on one S, it has 1 S at 2.03 Å, where Hg had 4 S at 2.55 Å (of which 3 S are now 3.04 to 3.46 Å away), and lies 1.5 Å off the site, and one S atom has moved 0.7 Å away from the defect's site.", "At a charge of +4 it or the atoms near it can rearrange, but the best such structure that was found misses being stable by 0.13 eV where it comes nearest: it has 4 S at 2.03 to 2.08 Å, where Hg had 4 S at 2.55 Å.", "These energies put the crystal 54 meV per atom above its competing phases of other formulas, so it is taken as level with them, which narrows the chemical potentials' range or fixes them.", "At a charge of 0 the defect can capture a hole from the valence-band top, which frees 0.70 eV. The atoms then move, by 9.5 amu^½ Å in mass-weighted distance, and give 0.49 eV to phonons, so the emission peaks at 0.22 eV. Of that relaxation, 0.12 eV is the correction for the cell's size, mostly for the ions' polarisation beyond it. The motion and its forces are only those within the cell. By the forces that set off that motion, the phonons' mean energy is 18 meV, and so the Huang–Rhys factor is 27. That makes the band 0.22 eV wide at half its height in the cold, and 0.38 eV at 300 K. The two states' parabolas cross 0.02 eV up, which is the classical barrier to capture without light. Any error in HSE06's gap passes into these energies. Stiff modes rule the phonons' mean energy, so the Huang–Rhys factor is a lower bound. By these energies so much of what the capture frees goes to phonons that it would hardly give light, so its peak and width are only for information. In our tests in GaN, this method's emission peaks were 0.15 to 0.9 eV too low.", "That near the valence-band top, and at so high a charge, (+3/+2) may not lie in the gap at all, given the error of the correction for the cell's size. That near the conduction-band bottom, and at so high a charge, (−1/−2) may not lie in the gap at all, given the error of the correction for the cell's size.", "No growth is in equilibrium with so unstable a crystal. Its own atoms' chemical potentials are on average 0.05 eV higher than those that are used, and one element's may be many times that, which would shift the formation energies, but not the levels.", "The size correction reaches 1.5 eV, so the energy at a charge of +4 is less sure. The level (+3/+2) lies inside r²SCAN's own valence band, and would leave the gap if it moved with that edge to HSE06's. The level (0/−1) lies inside r²SCAN's own conduction band, and would leave the gap if it moved with that edge to HSE06's. The level (−1/−2) lies inside r²SCAN's own conduction band, and would leave the gap if it moved with that edge to HSE06's. The charge −1 is stable by only 0.03 eV, which is within this method's error, so it may not be stable at all. Its structure at a charge of −2 isn't described here, and may differ by bonds that are broken or made. Only the nearest neighbours are listed, so longer bonds may be left out."], "on_the_method": {"known_error": "This sort of defect wasn't checked systematically, but donors' levels deeper than 0.1 eV were 0.4 eV from measured ones on average, and anion vacancies' 0.6 eV; formation energies were 0.5 eV off for Schottky and Frenkel pairs, nearly all in halides, and a like calculation of neutral oxygen vacancies was 0.8 eV off."}}, "run_times": {"this_property": ["Our DFT code, r²SCAN single point, 2 runs (8 atoms): 7 s (54 k-points) and 13 s (256 k-points) on 4 vCPUs (Intel Xeon).", "Our DFT code, r²SCAN single point with band energies, 2 runs (8 atoms, 108 k-points): 5 s (bands at 3 k-points) and 9 s (bands at 51 k-points) on 4 vCPUs.", "Our DFT code, HSE06 single point (8 atoms, 5×5×5 k-mesh): 22 s on 16 vCPUs (AMD EPYC).", "Our DFT code, r²SCAN single point with band energies (8 atoms, 5×5×5 k-mesh, bands at 4 k-points): 6 s on 4 vCPUs (AMD EPYC).", "Our DFT code, r²SCAN DFPT Γ-point phonons, permittivity and Born charges with their ground state (8 atoms, 108 k-points, 9×9×9 k-mesh for the density and further k-points of its own for the field's response): 50 s on 16 vCPUs (AMD EPYC).", "pydefect, finite-size charge corrections, 30 runs: 2 to 3 s each on 4 vCPUs, summing to 72 s.", "Its runs, timed or not, include those on the perfect crystal, and any on an element, but not those behind its hull of competing phases."]}}